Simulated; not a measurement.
{"formula": "C24H20N6O2", "space_group": "P-1", "property": "relaxed structure and formation energy", "method": {"name": "r²SCAN+rVV10", "program": "dft", "known_error": "On molecular and organic crystals with hydrogen in our tests, none with a Hubbard U, it put 14 formation energies 0.1 eV per atom below their measured enthalpies, and made volumes 5% too small, on average. Its competing phases and elements may have used any of our builds. Put on one zero, their energies agreed within 0.13 meV per atom in nine of ten, but about one magnetic run in fifty ended in another state."}, "notes": ["The hull is built from a list of measured and predicted phases of these elements, in the same method. Most of those were relaxed by a learned potential and then loosely by DFT, which in a few left the potential's cell as it was.", "The formation energy leaves out zero-point energy, which matters with so much hydrogen.", "The cohesive energy is relative to free atoms, and not to free molecules.", "An organic compound can lie far above the hull and still keep, since its bonds change only over high barriers.", "The groups are judged by their atoms' distances, and leave out bonds to metals.", "A label such as C1 counts that element's sites, in the structure's order.", "The formation energy is relative to graphite, H₂ molecules, O₂ molecules and N₂ molecules.", "Our list of phases has no other structure of this formula, so none was compared."], "caution": "Some of these results are doubtful; see the notes after them.", "structure": {"cell": {"a": 7.023, "b": 8.891, "c": 9.116, "alpha": 116.9, "beta": 90.93, "gamma": 109.73}, "sites": [["C", "2i", 0.0351, 0.0684, 0.3885], ["C", "2i", 0.1567, 0.968, 0.5641], ["C", "2i", 0.1556, 0.5376, 0.6998], ["C", "2i", 0.1908, 0.0382, 0.4531], ["C", "2i", 0.1784, 0.4641, 0.8014], ["C", "2i", 0.2466, 0.5787, 0.975], ["C", "2i", 0.2503, 0.3272, 0.0315], ["C", "2i", 0.2523, 0.824, 0.9254], ["C", "2i", 0.2826, 0.5104, 0.0887], ["C", "2i", 0.2824, 0.7632, 0.0359], ["C", "2i", 0.3526, 0.6246, 0.2623], ["C", "2i", 0.3596, 0.3884, 0.2948], ["H", "2i", 0.0609, 0.1192, 0.2995], ["H", "2i", 0.1074, 0.4504, 0.5646], ["H", "2i", 0.1452, 0.319, 0.742], ["H", "2i", 0.1929, 0.2259, 0.8995], ["H", "2i", 0.2545, 0.8483, 0.6645], ["H", "2i", 0.2786, 0.9672, 0.9727], ["H", "2i", 0.3414, 0.0705, 0.4199], ["H", "2i", 0.3377, 0.8619, 0.1679], ["H", "2i", 0.3797, 0.7688, 0.322], ["H", "2i", 0.3977, 0.3415, 0.3783], ["O", "2i", 0.3118, 0.939, 0.6236], ["N", "2i", 0.1921, 0.7146, 0.759], ["N", "2i", 0.2879, 0.2654, 0.1327], ["N", "2i", 0.3911, 0.565, 0.365]], "relaxed_in": "r²SCAN+rVV10", "before_relaxation": {"source": "a measured one from the Crystallography Open Database", "space_group": "P-1", "cell": {"a": 7.352, "b": 9.03, "c": 9.219, "alpha": 116.32, "beta": 93.54, "gamma": 108.24}, "sites": [["C", "2i", 0.0282, 0.0708, 0.3946], ["C", "2i", 0.1501, 0.9644, 0.5607], ["C", "2i", 0.1634, 0.5498, 0.7082], ["C", "2i", 0.1777, 0.0368, 0.4555], ["C", "2i", 0.1828, 0.4733, 0.8051], ["C", "2i", 0.2469, 0.5777, 0.975], ["C", "2i", 0.2475, 0.329, 0.029], ["C", "2i", 0.2552, 0.8194, 0.9303], ["C", "2i", 0.2808, 0.505, 0.0855], ["C", "2i", 0.282, 0.7556, 0.0368], ["C", "2i", 0.3515, 0.6097, 0.2539], ["C", "2i", 0.3527, 0.3775, 0.2835], ["H", "2i", 0.0476, 0.1179, 0.3227], ["H", "2i", 0.1225, 0.4758, 0.5934], ["H", "2i", 0.1527, 0.351, 0.7557], ["H", "2i", 0.1972, 0.2506, 0.9155], ["H", "2i", 0.2618, 0.8681, 0.6579], ["H", "2i", 0.2783, 0.9403, 0.9765], ["H", "2i", 0.2975, 0.0628, 0.4256], ["H", "2i", 0.324, 0.833, 0.1511], ["H", "2i", 0.3746, 0.7306, 0.3004], ["H", "2i", 0.3799, 0.3334, 0.3527], ["O", "2i", 0.3022, 0.9323, 0.6166], ["N", "2i", 0.1989, 0.7206, 0.767], ["N", "2i", 0.2823, 0.2626, 0.1257], ["N", "2i", 0.3894, 0.5494, 0.3551]]}}, "values": {"formation_energy_eV_per_atom": -0.051, "energy_above_hull_meV_per_atom": 230, "cohesive_energy_eV_per_atom": 5.17, "band_gap_eV": 1.88, "gap_is_direct": false, "least_direct_gap_eV": 1.89, "density_g_per_cm3": 1.51, "volume_Å3_per_atom": 9.0, "magnetic_order": "none", "covalent_groups_of_non_metals_per_formula_unit": {"C6H6O2": 1, "C9H7N3": 2}, "dimensions_of_bonding": 0, "is_polar": false, "nearest_neighbours_Å": {"H–O": 1.0, "C–H": 1.08, "C–N": 1.33, "C–O": 1.36, "C–C": 1.38}, "neighbours": {"C1, C4, C5 and C10": "1 H at 1.08 Å and 2 C at 1.38 to 1.40 Å (C–C–C 120 to 121°)", "C2": "1 O at 1.36 Å and 2 C at 1.40 Å", "C3, C7, C8 and C11": "1 H at 1.09 Å, 1 N at 1.33 to 1.34 Å and 1 C at 1.38 to 1.40 Å (N–C–C 123°)", "C6 and C9": "3 C at 1.40 to 1.47 Å", "C12": "1 H at 1.09 Å and 2 N at 1.33 Å (N–C–N 126°)", "H1, H2, H3, H4, H6, H7, H8, H9 and H10": "1 C at 1.08 to 1.09 Å", "H5": "1 O at 1.00 Å, facing 1 N at 1.71 Å (O–H···N 171°)", "O": "1 H at 1.00 Å and 1 C at 1.36 Å", "N1, N2 and N3": "2 C at 1.33 to 1.34 Å (116 to 117° apart)"}, "lowest_mixture_of_other_formulas": [{"formula": "C", "share_of_atoms": 0.452}, {"formula": "NH3", "space_group": "P2_13", "share_of_atoms": 0.308, "formation_energy_eV_per_atom": -0.365, "structure_is_from": "the Materials Project"}, {"formula": "NH3·H2O", "space_group": "Pbca", "share_of_atoms": 0.135, "formation_energy_eV_per_atom": -0.675}, {"formula": "NH4CH2O2N", "space_group": "Ibam", "share_of_atoms": 0.106, "formation_energy_eV_per_atom": -0.731, "structure_is_from": "the Materials Project"}], "energy_above_that_mixture_meV_per_atom": 230}, "measured": ["Measured at 298 K: a = 7.352 Å, b = 9.030 Å, c = 9.219 Å, α = 116.32°, β = 93.54° and γ = 108.24° (Hou et al., CrystEngComm, 2013; COD 7208860). The relaxed volume is 7.6% smaller. In the measured cell, the relaxed fractional coordinates put every atom but H within 0.13 Å of its measured place, and every H within 0.33 Å. A measured place of H is often rough, above all where it was found with X-rays, which hardly see H and put it too near the atom that it is bonded to."], "notes_on_the_results": {"notes": ["DFT reaches this structure both by itself and after a learned potential has taken the relaxation's first steps. No distortion of lower symmetry was looked for, except any that an order of spins or orbitals brings, so the crystal may be unstable against one.", "Its volume ends 8% smaller than in the measured structure from which it began. The calculation leaves out thermal and zero-point expansion.", "The strongest bonds, judged by their lengths, form separate C₉H₇N₃ and C₆H₆O₂ groups, and the shortest contact between those is H–N at 1.71 Å. Between atoms other than H it is O–N at 2.71 Å.", "No moments survive from a start with parallel spins.", "The band gap is indirect, from the zone-boundary point k = (0.5, 0, −0.5) to the zone-boundary point k = (0.5, −0.5, 0). The least direct gap lies at the zone-boundary point k = (0.5, −0.5, 0). Here k is in the reciprocal axes of the conventional cell.", "In our tests on crystals of molecules, so narrow a gap in r²SCAN+rVV10 was typically 25 to 40% narrower than HSE06's, which may itself be too narrow."]}, "run_times": {"relaxation_and_ground_state": ["The learned potential PET-MAD, first guess at the structure, which DFT may not use (52 atoms): 40 s on 4 vCPUs (AMD EPYC).", "r²SCAN+rVV10 single point, 2 runs (52 atoms, 3×3×3 k-mesh, spin-polarised): 13 to 14 s each on 16 vCPUs (AMD EPYC).", "r²SCAN+rVV10 relaxation, 4 runs (52 atoms): from 12 s (24 k-points, 2 steps) to 31 s (3×3×3 k-mesh, 14 steps) on 16 vCPUs (AMD EPYC), summing to 90 s.", "r²SCAN+rVV10 single point with band energies, 3 runs (52 atoms, 24 k-points): from 10 s (bands at 15 k-points) to 23 s (bands at 107 k-points) on 16 vCPUs (AMD EPYC), summing to 48 s.", "Together these used 47 vCPU-minutes."]}}